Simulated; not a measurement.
{"formula": "Na3LiHf2O6", "space_group": "C2/m", "property": "effective masses", "method": {"name": "r²SCAN without spin–orbit coupling or phonons, as the bare bands' conductivity masses, averaged over each edge's carriers at 300 K", "program": "The DFT code and BoltzTraP2 26.3.1", "known_error": "In our tests against HSE06 with spin–orbit coupling, r²SCAN's mean masses were 8% off for the electrons of 12 semiconductors and 13% off for the holes of nine, which were mostly too light."}, "notes": ["A carrier's mass is the harmonic mean over directions.", "The distance to the next band is the least at one k-point, among the states within 0.1 eV of the edge.", "Coordinates of k are in the reciprocal axes of the conventional cell.", "The remaining notes are on the crystal's structure and ground state.", "The gap in r²SCAN is typically 20 to 30% too narrow, by our tests."], "values": {"electron_mass_mₑ": 1.2, "electron_masses_by_direction_mₑ": {"along b": 0.9, "at 12° from the normal to the bc plane": 1.1, "at 12° from c": 1.8}, "electron_density_of_states_mass_mₑ": 1.4, "effective_density_of_conduction_states_at_300_K_per_cm3": 4.3e+19, "conduction_bottom_at": "zone-boundary point k = (0, 1, 0)", "distance_to_the_next_conduction_band_eV": 0.47, "hole_mass_mₑ": 2.9, "hole_masses_by_direction_mₑ": {"at 2° from a": 2.1, "along b": 2.3, "at 2° from the normal to the ab plane": 9.6}, "hole_density_of_states_mass_mₑ": 5.9, "effective_density_of_valence_states_at_300_K_per_cm3": 3.6e+20, "valence_top_at": "Γ", "distance_to_the_next_valence_band_eV": 0.0}, "structure": {"cell": {"a": 5.485, "b": 9.483, "c": 5.713, "beta": 108.71}, "sites": [["Na", "2a", 0, 0, 0], ["Na", "4g", 0, 0.3431, 0], ["Li", "2d", 0, 0.5, 0.5], ["Hf", "4h", 0, 0.1675, 0.5], ["O", "4i", 0.2127, 0, 0.7097], ["O", "8j", 0.2491, 0.3211, 0.7096]], "relaxed_in": "r²SCAN", "starting_structure": "a calculated one from the Alexandria database"}, "ground_state": {"method": "r²SCAN", "program": "dft", "energy_above_hull_meV_per_atom": 4, "magnetic_order": "none"}, "run_times": {"this_property": ["r²SCAN single point with band energies, 5 runs (12 atoms, 80 k-points): from 8 s (bands at 265 k-points) to 14 s (bands at 320 k-points) on 16 vCPUs (Intel Xeon), summing to 57 s.", "BoltzTraP2, band interpolation and Boltzmann transport (12 atoms, 7 bands, 650 irreducible k-points): 13 s on 4 vCPUs (Intel Xeon).", "Together these used 16 vCPU-minutes."]}}